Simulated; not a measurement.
{"formula": "Sr2MnRh4As3", "space_group": "P-4m2", "property": "altermagnetism and spin splitting", "method": {"name": "r²SCAN", "program": "dft", "known_error": "Its classing of a given order agreed with a second analysis for all 137 antiferromagnets in our tests, so it is as sure as the calculated order and structure."}, "notes": ["In the calculated order, spins are opposed in all of the Mn–Mn pairs at 4.23 Å and in none at 5.98 Å. The real crystal's pattern can be another.", "The remaining notes are on the crystal's structure and ground state.", "r²SCAN can give a metal moments that are too large, or that the real one lacks, and can choose the wrong order."], "structure": {"cell": {"a": 4.23, "c": 10.33}, "sites": [["Sr", "2g", 0, 0.5, 0.2489], ["Mn", "1a", 0, 0, 0], ["Rh", "1c", 0.5, 0.5, 0.5], ["Rh", "1d", 0, 0, 0.5], ["Rh", "2g", 0, 0.5, 0.8715], ["As", "1b", 0.5, 0.5, 0], ["As", "2g", 0, 0.5, 0.6333]], "relaxed_in": "r²SCAN", "starting_structure": "a calculated one from the Alexandria database"}, "values": {"is_altermagnet": false, "largest_spin_moment_within_a_sphere_μB": 3.75}, "ground_state": {"method": "r²SCAN", "program": "dft", "energy_above_hull_meV_per_atom": 24, "magnetic_order": "antiferromagnetic"}, "notes_on_the_results": {"notes": ["It isn't an altermagnet, since a translation takes one spin's atoms to the other's, which makes the two spins' bands the same at every k-point. None of the orders that were searched is one."]}}